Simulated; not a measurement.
{"formula": "BaZn3Ga4", "space_group": "P4/mmm", "property": "relaxed structure and formation energy", "method": {"name": "r²SCAN", "program": "dft", "known_error": "On alloys and other crystals with few anions or none in our tests, it missed measured formation enthalpies by 0.05 eV per atom and volumes by 1.5% on average. Its competing phases and elements may have used any of our builds. Put on one zero, their energies agreed within 0.13 meV per atom in nine of ten, but about one magnetic run in fifty ended in another state."}, "notes": ["A learned potential took the relaxation's first steps, and DFT finished it. No distortion of lower symmetry was looked for, except any that an order of spins or orbitals brings, so the crystal may be unstable against one.", "The hull is built from a list of measured and predicted phases of these elements, in the same method. Most of those were relaxed by a learned potential and then loosely by DFT, which in a few left the potential's cell as it was.", "The states at the Fermi level are averaged over about 0.1 eV.", "A label such as Zn1 counts that element's sites, in the structure's order.", "The formation energy is relative to bcc Ba, hcp Zn and α-Ga.", "Our list of phases has no other structure of this formula, so none was compared."], "structure": {"cell": {"a": 4.445, "c": 8.171}, "sites": [["Ba", "1a", 0, 0, 0], ["Zn", "1b", 0, 0, 0.5], ["Zn", "2h", 0.5, 0.5, 0.1581], ["Ga", "4i", 0, 0.5, 0.3311]], "relaxed_in": "r²SCAN", "before_relaxation": {"source": "a calculated one from the Alexandria database", "space_group": "P4/mmm", "cell": {"a": 4.547, "c": 8.156}, "sites": [["Ba", "1a", 0, 0, 0], ["Zn", "1b", 0, 0, 0.5], ["Zn", "2h", 0.5, 0.5, 0.1598], ["Ga", "4i", 0, 0.5, 0.3302]]}}, "values": {"formation_energy_eV_per_atom": -0.248, "energy_above_hull_meV_per_atom": 87, "cohesive_energy_eV_per_atom": 2.47, "band_gap_eV": 0.0, "states_at_fermi_level_per_eV_per_atom": 0.36, "unenhanced_sommerfeld_coefficient_mJ_per_K2_per_mol_of_atoms": 0.86, "density_g_per_cm3": 6.3, "volume_Å3_per_atom": 20.18, "magnetic_order": "none", "dimensions_of_bonding": 3, "is_polar": false, "nearest_neighbours_Å": {"Zn–Zn": 2.58, "Zn–Ga": 2.62, "Ba–Zn": 3.4}, "neighbours": {"Ba": "8 Zn at 3.40 Å and 8 Ga at 3.50 Å", "Zn1": "8 Ga at 2.62 Å [cube]", "Zn2": "1 Zn at 2.58 Å, 4 Ga at 2.63 Å and 4 Ba at 3.40 Å", "Ga": "4 Zn (2 at 2.62 and 2 at 2.63 Å), 5 Ga (1 at 2.76 and 4 at 3.14 Å) and 2 Ba at 3.50 Å"}, "lowest_mixture_of_other_formulas": [{"formula": "BaZnGa6", "space_group": "P4/mmm", "share_of_atoms": 0.4, "formation_energy_eV_per_atom": -0.33, "structure_is_from": "Alexandria"}, {"formula": "BaZn13", "space_group": "Fm-3c", "share_of_atoms": 0.35, "formation_energy_eV_per_atom": -0.216, "structure_is_from": "the Materials Project"}, {"formula": "BaGa4", "space_group": "I4/mmm", "share_of_atoms": 0.25, "formation_energy_eV_per_atom": -0.509, "structure_is_from": "the Materials Project"}], "energy_above_that_mixture_meV_per_atom": 87}, "notes_on_the_results": {"notes": ["No lower state came from starting with parallel spins."]}, "run_times": {"relaxation_and_ground_state": ["The learned potential PET-MAD, first guess at the structure, which DFT may not use (8 atoms): 18 s on 4 vCPUs (Intel Xeon).", "r²SCAN single point, 5 runs (8 atoms): from 11 s (75 k-points, spin-polarised) to 19 s (512 k-points) on 4 vCPUs (Intel Xeon), summing to 71 s.", "r²SCAN relaxation (8 atoms, 216 k-points, 5 steps): 20 s on 4 vCPUs (Intel Xeon).", "r²SCAN relaxation (8 atoms, 512 k-points, 4 steps): 9 s on 16 vCPUs (AMD EPYC).", "r²SCAN single point with band energies (8 atoms, 294 k-points, bands at 148 k-points): 25 s on 4 vCPUs (Intel Xeon).", "Together these used 11 vCPU-minutes."]}}